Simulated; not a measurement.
{"formula": "HoFe2B2", "space_group": "I4/mmm", "property": "optical response and colour of a metal", "method": {"name": "r²SCAN", "program": "our DFT code", "known_error": "In our tests on 21 metals, its reflectance near 633 nm missed the measured one by 4 percentage points in the median, but by 19 to 28 in copper, TiN and AuAl₂, and in an earlier test by 38 in VN."}, "notes": ["The spectrum is that of independent particles, without local fields or spin–orbit coupling. The free electrons' damping isn't calculated, but taken as 0.1 eV. The transitions between bands are smeared by 0.1 eV, and their lifetimes, which would smooth peaks and dips, are left out.", "A reflectance is a flat surface's at normal incidence, and the colour is that of its mirror reflection in daylight. They and ε are means over polarisations. The film is free-standing and has that mean ε, and the sunlight is AM1.5G. The sphere is far smaller than the wavelength, and a value for a range is a mean over photon energy.", "These are the figures of the magnetic order that is given, and can change much with that order. The plasma energy and colour can be far off if the moments are false. The 4f electrons of Ho are held in the core, so every transition from or to them is missing.", "The lowest plasmon is taken as the first energy at which ε₁ rises through zero with an ε₂ under 2, or under 5 if that zero is sharp. The strongest peak of energy loss can lie far higher. Over 8 eV ε₁ often grazes zero, so the plasmon can be many eV wide, and another zero could have counted. Its energy hasn't been tested against measurement.", "The remaining notes are on the crystal's structure and ground state.", "Ho is calculated as trivalent, with its 4f electrons held in the core, so their moment and levels are left out. Its PAW file is pslibrary's, regenerated with an added f projector that was set by agreement with VASP.", "r²SCAN puts the magnetic metals Cr, Fe and Co too low in energy beside many of their compounds, so one that has been made can seem unstable, most of all where that element is among its competing phases.", "r²SCAN can give a metal moments that are too large, or that the real one lacks, and can choose the wrong order."], "structure": {"cell": {"a": 3.457, "c": 9.667}, "sites": [["Ho", "2a", 0, 0, 0], ["Fe", "4d", 0, 0.5, 0.25], ["B", "4e", 0, 0, 0.3775]], "relaxed_in": "r²SCAN", "starting_structure": "a calculated one from the Materials Project"}, "values": {"unscreened_plasma_energy_of_free_electrons_eV": 3.95, "least_unscreened_plasma_energy_over_polarisations_eV": 3.52, "polarisation_of_plasmon_and_onset": "along c", "lowest_plasmon_eV": 18.65, "interband_onset_eV": null, "reflectance_percent": {"450 nm": 47, "550 nm": 50, "633 nm": 49, "650 nm": 49}, "permittivity_at_633_nm": {"ε1": 4.5, "ε2": 19}, "interband_ε2": {"0.5 eV": 36, "0.75 eV": 30, "1 eV": 25, "1.25 eV": 27, "1.5 eV": 22, "2 eV": 19, "3 eV": 14, "5 eV": 8.1}, "colour_CIELAB": {"L*": 76, "a*": -3, "b*": 2, "C*": 4}, "sunlight_absorbed_by_an_opaque_piece_percent": 46, "daylight_through_a_10_nm_film_percent": 23, "width_of_hyperbolic_range_eV": 0.0, "absorption_of_a_small_sphere_in_water_um2_per_um3": {"400 to 700 nm": 15, "700 to 1350 nm": 5.8}, "mean_interband_ε2_from_800_to_2500_nm": 27}, "ground_state": {"method": "r²SCAN", "program": "our DFT code", "energy_above_hull_meV_per_atom": 48, "magnetic_order_without_4f_moments": "ferromagnetic"}, "notes_on_the_results": {"notes": ["The free electrons' plasma energy is 3.95 eV (3.5 across c and 4.7 along c). The plasmon is given for light polarised along c, where the crystal conducts best. That polarisation's ε₁ first rises through zero at 1.89 eV, but with an ε₂ of 12 that is too damped to count as a plasmon. The lowest zero that is sharp, or has little loss, is the plasmon at 18.65 eV.", "For light polarised along c, the ε₂ of the transitions between bands is already over 1 at 0.3 eV, the lowest energy that is looked at, so no onset is given. A clear window, in which it stays under 1 just above the plasmon, is looked for only where the plasmon lies under 5 eV.", "At 633 nm, depending on the polarisation, it reflects 52% across c and 43% along c, a contrast of 9 points.", "The absorption of a small sphere of it in water has no strong, clear peak between 0.5 and 5 eV, but rises to 64 μm² per μm³ by 5 eV. The sphere's plasmon needs ε₁ near −3.5 and a small ε₂.", "From 2.38 eV to 4.89 eV, ε₁ is negative for one polarisation and positive for another, and that is the widest of several such stretches. But to count as hyperbolic it has to be larger in size than ε₂ in both, and no such range is 0.05 eV wide. Within that stretch it comes nearest at 4.12 eV, where ε is −2.5 + 9.3i across c and 5.0 + 13i along c."]}, "run_times": {"this_property": ["Our DFT code, r²SCAN single point with independent-particle optics (5 atoms, 1,568 k-points, 35 empty bands, spin-polarised): 13 min on 4 vCPUs (AMD EPYC)."]}}